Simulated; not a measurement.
{"formula": "As2S3", "space_group": "P2_1/c", "property": "relaxed structure and ground state", "method": {"name": "PBE0", "program": "dft", "in_general": "The crystal is relaxed with density functional theory in a plane-wave PAW code, using PBE0, a hybrid functional with a quarter of exact exchange, with spin. DFT starts from a learned potential's guess (PET-MAD or PET-OMat) where that lies near the starting structure, and from the starting structure too where the guess goes far. A few collinear magnetic orders are tried wherever a moment survives, and the relaxation keeps the starting symmetry unless such an order lowers it. All this is at 0 K, for perfectly ordered crystals, without zero-point energy, spin–orbit coupling, a Hubbard U or long-range dispersion forces. Here r²SCAN relaxes each crystal first and searches its magnetic orders. PBE0 then relaxes it again on a coarser k-mesh, and its energy is corrected to the usual mesh by the change that r²SCAN shows between the two. In HSE06, where we tested it, that leaves an error of about 2 meV per atom in an insulator, and up to 20 in a metal. Where both functionals give a crystal no moments and a gap of over 0.15 eV, and r²SCAN shows that the coarser mesh displaces its structure, that is corrected in the same way."}, "caution": "Some of these results are doubtful; see the notes after them.", "values": {"volume_Å3_per_atom": 28.86, "density_g_per_cm3": 2.83, "formation_energy_eV_per_atom": -0.156, "band_gap_eV": 3.83, "least_direct_gap_eV": 3.94, "magnetic_order": "none"}, "structure": {"cell": {"a": 4.672, "b": 11.083, "c": 12.066, "beta": 112.5}, "sites": [["As", "4e", 0.0417, 0.3135, 0.2274], ["As", "4e", 0.3374, 0.1796, 0.0231], ["S", "4e", 0.0781, 0.7345, 0.1224], ["S", "4e", 0.1367, 0.1329, 0.1613], ["S", "4e", 0.4338, 0.642, 0.909]], "relaxed_in": "PBE0", "starting_structure": "a measured one from the Crystallography Open Database", "before_relaxation": {"space_group": "P2_1/c", "cell": {"a": 4.256, "b": 9.577, "c": 12.191, "beta": 109.75}, "sites": [["As", "4e", 0.098, 0.3083, 0.2353], ["As", "4e", 0.374, 0.1788, 0.0132], ["S", "4e", 0.0634, 0.7065, 0.1223], ["S", "4e", 0.1627, 0.1028, 0.1526], ["S", "4e", 0.3934, 0.6213, 0.9015]]}}, "measured": ["Measured at an unlisted temperature: a = 4.256 Å, b = 9.577 Å, c = 12.191 Å and β = 109.75° (Mullen and Nowacki, Zeitschrift für Kristallographie 136, 48, 1972; COD 9008211). The relaxed volume is 23.4% larger. In the measured cell, the relaxed fractional coordinates put every atom within 0.34 Å of its measured place."], "notes_on_the_results": {"notes": ["Relaxed As₂S₃: space group P2_1/c, 20 atoms in the primitive cell, 28.86 Å³ per atom, 2.83 g/cm³", "Neighbours: As1 has 3 S (2 at 2.26 and 1 at 2.27 Å) [AsS₃ trigonal pyramid]. As2 has 3 S (1 at 2.25, 1 at 2.26 and 1 at 2.27 Å) [AsS₃ trigonal pyramid]. S1 has 2 As at 2.27 Å (93° apart). S2 has 2 As at 2.26 Å (104° apart). S3 has 2 As at 2.25 and 2.26 Å (106° apart).", "The strongest bonds, judged by their lengths, form layers, and the shortest contact between those is S–S at 3.75 Å.", "DFT ends in this structure both from the starting structure and from a learned potential's guess.", "Formation energy: −0.156 eV per atom, from grey As (space group R-3m) and orthorhombic S₈ (space group Fddd).", "Magnetism: no moments.", "r²SCAN had relaxed the crystal to 25.71 Å³ per atom.", "Band gap (PBE0): 3.83 eV, indirect, from a point near k = (0.3, 0.03, −0.06) to Γ. The least direct gap is 3.94 eV, at Γ. On this structure r²SCAN's gap is 2.46 eV, and its least direct gap is 2.59 eV. Here k is in the reciprocal axes of the conventional cell."], "on_the_method": {"caveats": ["Its layers, chains or molecules are all but unbound in this functional, so its volume probably depends on where the relaxation stopped."]}}, "run_times": {"this_calculation": ["r²SCAN single point, 3 runs (20 atoms): from 11 s (8 k-points) to 2.3 min (20 k-points, spin-polarised) on 4 vCPUs, summing to 3.6 min.", "r²SCAN single point (20 atoms, 72 k-points): 13 s on 16 vCPUs (Intel Xeon).", "r²SCAN relaxation, 3 runs (20 atoms): from 34 s (12 k-points, 7 steps) to 53 s (84 k-points, 2 steps) on 16 vCPUs (Intel Xeon), summing to 2.2 min.", "r²SCAN relaxation (20 atoms, 12 k-points, 6 steps): 2.8 min on 4 vCPUs (Intel Xeon).", "PBE0 relaxation, 2 runs (20 atoms): 3.5 min (8 k-points, 2 steps) and 18 min (12 k-points, 12 steps) on 16 vCPUs (AMD EPYC).", "r²SCAN single point with band energies, 3 runs (20 atoms, 20 k-points): from 14 s (bands at 28 k-points) to 18 s (bands at 69 k-points) on 16 vCPUs, summing to 48 s.", "PBE0 single point with band energies (20 atoms, 20 k-points, bands at 3 k-points): 73 s on 32 vCPUs (AMD EPYC).", "Together these used 7.8 vCPU-hours."]}}